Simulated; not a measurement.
{"formula": "Cs2GaNpBr6", "space_group": "C2/m", "property": "effective masses", "method": {"name": "r²SCAN+rVV10 without spin–orbit coupling or phonons, as the bare bands' conductivity masses, averaged over each edge's carriers at 300 K", "program": "The DFT code and BoltzTraP2 26.3.1", "known_error": "We have no test on magnets or on bands as narrow as its electrons', whose masses depend strongly on the functional, and whose real carriers often hop as small polarons."}, "notes": ["A carrier's mass is the harmonic mean over directions.", "The distance to the next band is the least at one k-point, among the states within 0.1 eV of the edge.", "A density-of-states mass is that of one band with both spins which would hold as many carriers.", "The moments are held in their order, which a real crystal may have lost at 300 K. Another order, even of nearly the same energy, can halve or double a heavy mass.", "In reality an actinide's 5f bands are much changed by spin–orbit coupling and by correlation, which are left out, so the figures for any edge that is made of them are only a rough guide.", "Coordinates of k are in the reciprocal axes of the conventional cell.", "The remaining notes are on the crystal's structure and ground state.", "A partly filled 5f shell has several states in r²SCAN, and a calculation can end in one that is up to 0.1 eV per atom above the lowest, with another gap and another ranking of the magnetic orders. An order of the 5f electrons can distort a crystal far more here than it really does: in our tests it strained a cubic one by 3.5%.", "The ground state's moments on neptunium are the spins alone, without the orbital moments that spin–orbit coupling brings. The real moments on neptunium, and their order, may be quite different, or they may vanish.", "r²SCAN puts the filled 5f levels of neptunium too high and the empty ones too low, so the real gap may be much wider than r²SCAN's, as it was by 1.5 to 2 eV in our tests of three dioxides.", "r²SCAN+rVV10 can choose the wrong magnetic order, or give one to a crystal that really has none."], "caution": "Some of these results are doubtful; see the notes after them.", "structure": {"cell": {"a": 14.081, "b": 7.964, "c": 8.493, "beta": 125.94}, "sites": [["Cs", "4i", 0.2527, 0, 0.7502], ["Ga", "2a", 0, 0, 0], ["Np", "2d", 0, 0.5, 0.5], ["Br", "4i", 0.2563, 0, 0.1754], ["Br", "8j", 0.0425, 0.2504, 0.303]], "relaxed_in": "r²SCAN+rVV10", "starting_structure": "a calculated one from the Alexandria database"}, "values": {"electron_mass_mₑ": 43, "electron_masses_by_direction_mₑ": {"at 5° from the normal to the bc plane": 37, "at 5° from c": 47, "along b": 47}, "electron_density_of_states_mass_mₑ": 15, "effective_density_of_conduction_states_at_300_K_per_cm3": 1.5e+21, "conduction_bottom_at": "zone-boundary point k = (0.5, 0.5, −0.5)", "distance_to_the_next_conduction_band_of_its_spin_eV": 0.01, "distance_to_the_conduction_bottom_of_the_other_spin_eV": 0.76, "hole_mass_mₑ": 2.4, "hole_masses_by_direction_mₑ": {"along b": 1.8, "at 9° from c": 1.8, "at 9° from the normal to the bc plane": 7.0}, "hole_density_of_states_mass_mₑ": 1.3, "effective_density_of_valence_states_at_300_K_per_cm3": 3.6e+19, "valence_top_at": "zone-boundary point k = (0, 0, 0.5)", "distance_to_the_next_valence_band_of_its_spin_eV": 0.18, "distance_to_the_valence_top_of_the_other_spin_eV": 1.02}, "ground_state": {"method": "r²SCAN+rVV10", "program": "dft", "energy_above_hull_meV_per_atom": 69, "magnetic_order": "ferromagnetic", "kind_of_order_is_decided_in_this_method": false}, "notes_on_the_results": {"notes": ["HSE06 puts the conduction bottom at zone-boundary point k = (1, 0, 0), so the electrons' masses may differ from these.", "The gap of these bands, 1.72 eV, is well under HSE06's, 3.29, so their edges may be other states than the real ones, or have other shapes.", "The remaining notes are on the crystal's structure and ground state.", "The crystal's relaxation began in space group Immm with 10 atoms in the primitive cell, and didn't keep that symmetry.", "The magnetic order is undecided, since the lowest states are too close to rank with confidence.", "The gap depends on the order: in r²SCAN+rVV10 and on the same k-points, another state, with opposed spins and no net moment, has a gap that is 0.11 eV wider."]}, "run_times": {"this_property": ["r²SCAN+rVV10 single point with band energies, 5 runs (10 atoms, 120 k-points, spin-polarised): from 36 s (bands at 44 k-points) to 3.0 min (bands at 320 k-points) on 16 vCPUs, summing to 8.6 min.", "BoltzTraP2, band interpolation and Boltzmann transport (10 atoms, 7 bands, 467 irreducible k-points): 7 s on 4 vCPUs (AMD EPYC).", "Together these used 2.3 vCPU-hours."]}}